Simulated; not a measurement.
{"formula": "C4H6BF4LiO2", "space_group": "P2_12_12_1", "property": "effective masses", "method": {"name": "r²SCAN+rVV10 without spin–orbit coupling or phonons, as the bare bands' conductivity masses, averaged over each edge's carriers at 300 K", "program": "The DFT code and BoltzTraP2 26.3.1"}, "notes": ["A carrier's mass is the harmonic mean over directions.", "The distance to the next band is the least at one k-point, among the states within 0.1 eV of the edge.", "A density-of-states mass gives the effective density of states at 300 K, and can lie under the conductivity mass where a band isn't parabolic.", "Values are capped at 50 mₑ. A heavier mass is only rough, and the interpolation's noise can make it far too light.", "Coordinates of k are in the reciprocal axes of the conventional cell.", "The remaining notes are on the crystal's structure and ground state.", "The gap in r²SCAN+rVV10 is typically 20 to 30% too narrow, by our tests."], "caution": "Some of these results are doubtful; see the notes after them.", "structure": {"cell": {"a": 4.941, "b": 9.708, "c": 14.284}, "sites": [["Li", "4a", 0.0743, 0.0991, 0.0636], ["H", "4a", 0.1, 0.4896, 0.0781], ["H", "4a", 0.1111, 0.3255, 0.275], ["H", "4a", 0.1755, 0.9063, 0.8953], ["H", "4a", 0.1793, 0.6634, 0.8745], ["H", "4a", 0.236, 0.5516, 0.1861], ["H", "4a", 0.2348, 0.0844, 0.2758], ["B", "4a", 0.0778, 0.251, 0.8704], ["C", "4a", 0.0992, 0.8078, 0.0978], ["C", "4a", 0.104, 0.5756, 0.127], ["C", "4a", 0.1483, 0.2824, 0.3444], ["C", "4a", 0.1763, 0.1258, 0.3437], ["O", "4a", 0.1891, 0.9174, 0.0699], ["O", "4a", 0.2282, 0.6912, 0.0779], ["F", "4a", 0.1338, 0.1527, 0.9405], ["F", "4a", 0.1526, 0.2025, 0.7841], ["F", "4a", 0.202, 0.7796, 0.6276], ["F", "4a", 0.2789, 0.6271, 0.3926]], "relaxed_in": "r²SCAN+rVV10", "starting_structure": "a measured one from the Crystallography Open Database"}, "values": {"electron_mass_mₑ": 13, "electron_masses_by_direction_mₑ": {"along a": 4.3, "along c": "over 50", "along b": "over 50"}, "electron_density_of_states_mass_mₑ": 19, "effective_density_of_conduction_states_at_300_K_per_cm3": 2e+21, "conduction_bottom_at": "near k = (0.39, 0, 0)", "distance_to_the_next_conduction_band_eV": 0.0, "hole_mass_mₑ": "over 50", "hole_masses_by_direction_mₑ": {"along a": 50, "along c": "over 50", "along b": "over 50"}, "hole_density_of_states_mass_mₑ": 31, "effective_density_of_valence_states_at_300_K_per_cm3": 4.3e+21, "valence_top_at": "near k = (0.2, 0, 0)", "distance_to_the_next_valence_band_eV": 0.0}, "ground_state": {"method": "r²SCAN+rVV10", "program": "dft", "energy_above_hull_meV_per_atom": 111, "magnetic_order": "none"}, "notes_on_the_results": {"notes": ["Electrons, whose edge lies at a point near k = (0.39, 0, 0): 4.29 mₑ along a, 270 along c and 530 along b, with a harmonic mean of 12.6. Their density-of-states mass, with all bands and valleys, is 18.5 mₑ. At the edge's own wavevector, the next band lies 0.02 eV higher. Among the states within 0.1 eV of the edge, that vertical distance falls to zero.", "Holes, whose edge lies at a point near k = (0.2, 0, 0): 49.8 mₑ along a, 140 along c and 220 along b, with a harmonic mean of 94. Their density-of-states mass, with all bands and valleys, is 31.1 mₑ. At the edge's own wavevector, the next band lies 0.02 eV lower. Among the states within 0.1 eV of the edge, that vertical distance falls to zero.", "HSE06 puts the valence top at zone-boundary point k = (0, 0, 0.5), so the holes' masses may differ from these.", "The remaining notes are on the crystal's structure and ground state.", "Its volume ends 7% smaller than in the measured structure from which it began. The calculation leaves out thermal and zero-point expansion."], "on_the_method": {"known_error": "We have no test on bands as narrow as its electrons' and holes', whose masses depend strongly on the functional, and whose real carriers often hop as small polarons."}}, "run_times": {"this_property": ["r²SCAN+rVV10 single point with band energies, 6 runs (72 atoms, 16 k-points): from 14 s (bands at 2 k-points) to 4.5 min (bands at 320 k-points) on 16 vCPUs (AMD EPYC), summing to 11 min.", "BoltzTraP2, band interpolation and Boltzmann transport (72 atoms, 12 bands, 192 irreducible k-points): 3 s on 4 vCPUs (Intel Xeon).", "Together these used 2.9 vCPU-hours."]}}